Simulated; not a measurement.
{"formula": "K5ThF9", "space_group": "Cmc2_1", "property": "orbital make-up of the electronic states", "method": {"name": "r²SCAN, with Löwdin's projections of the states", "program": "our DFT code", "known_error": "In our tests on 61 crystals, our DFT code and VASP agreed within 0.05 eV on a centre and 1 point on a share nine times in ten, but another choice of orbitals often changes a share by 10 to 60% of itself, and typically moves a centre by 0.1 eV, or by 0.3 for an early metal's d and 0.7 for a metal's p."}, "notes": ["Our DFT code projects the states on free atoms' orbitals, made orthogonal by Löwdin's method, and our own script averages over energy, so counts and shares are approximate.", "A shell's centre is the mean energy of the middle 80% of its filled states, over all its element's atoms, and its marks are the means around their 10% and 90% points. Its count includes its share of the bonds, so a formally empty shell has one too.", "What a shell has below the lowest energy that is counted, as in the 2s bands of N, O and F, is left out, so its count can be short.", "Energies are from the valence-band top, and states are counted down to −12 eV, or −17 for K 3p. A shell may have gaps between its marks, so its centre is a mean and needn't be a level. Weight in a distant band can pull a mark far out, and the centre too.", "The shares of the highest filled and the lowest empty state are means over any states that are degenerate with them. Those within 0.3 eV can differ, since a flatter band nearby can outweigh that state.", "In reality the 5f states of Th are much changed by spin–orbit coupling and by correlation, which are left out, so their figures are only a rough guide.", "The d shell of Th is wide enough to take in part of the neighbours' states, so its weight in the filled states can be too high.", "The f shell of Th is empty in the free atom, so its count is mixed in from other states, and its weight in the filled states depends much on the projection.", "r²SCAN puts the empty f levels of Th too low, so their share of the lowest empty states can be too high.", "These states are calculated without spin–orbit coupling, which would split Th 5f and Th 6d.", "The remaining notes are on the crystal's structure and ground state.", "The gap of a halide in r²SCAN is typically 25 to 35% too narrow, by our tests."], "caution": "Some of these results are doubtful; see the notes after them.", "structure": {"cell": {"a": 7.865, "b": 12.745, "c": 10.553}, "sites": [["K", "4a", 0, 0.0779, 0], ["K", "8b", 0.2406, 0.1398, 0.3432], ["K", "8b", 0.2487, 0.3979, 0.1895], ["Th", "4a", 0, 0.338, 0.5421], ["F", "4a", 0, 0.0204, 0.2503], ["F", "4a", 0, 0.1495, 0.5143], ["F", "4a", 0, 0.2503, 0.7439], ["F", "4a", 0, 0.3021, 0.3279], ["F", "4a", 0, 0.4576, 0.7064], ["F", "8b", 0.1833, 0.4713, 0.4739], ["F", "8b", 0.2246, 0.2222, 0.0609]], "relaxed_in": "r²SCAN", "starting_structure": "a measured one from the Crystallography Open Database"}, "values": {"filled_shells": {"K 3p": {"electrons_per_atom": 6.0, "centre_eV": -9.93, "lower_mark_eV": -10.2, "upper_mark_eV": -9.7}, "Th 6d": {"electrons_per_atom": 1.2, "centre_eV": -2.35, "lower_mark_eV": -2.8, "upper_mark_eV": -2.1}, "Th 5f": {"electrons_per_atom": 0.6, "centre_eV": -1.6, "lower_mark_eV": -1.9, "upper_mark_eV": -1.0}, "F 2p": {"electrons_per_atom": 5.7, "centre_eV": -1.28, "lower_mark_eV": -2.3, "upper_mark_eV": -0.3}}, "shares_within_0.3_eV_of_the_valence_band_top_percent": {"F 2p": 97, "the rest": 3}, "shares_within_0.3_eV_of_the_conduction_band_bottom_percent": {"Th 5f": 13, "Th 6d": 2, "F 2p": 1, "the rest": 84}, "shares_of_the_highest_filled_state_percent": {"F 2p": 98, "the rest": 2}, "shares_of_the_lowest_empty_state_percent": {"Th 6d": 2, "Th 5f": 2, "the rest": 96}}, "ground_state": {"method": "r²SCAN", "program": "our DFT code", "energy_above_hull_meV_per_atom": 3, "magnetic_order": "none"}, "notes_on_the_results": {"notes": ["The highest energy at which K 3p holds most of the states is −9.62 eV, and the next band begins 6.95 eV above that.", "The rest of the states lies in shells that aren't named, such as most elements' outer s, or in no orbital, as between the atoms. At the conduction-band bottom it is so large that the named shells are a poor description. Most metals' empty p shells aren't projected on, so their neighbours' counts and shares take in part of that weight."]}, "run_times": {"this_property": ["Our DFT code, r²SCAN single point with density of states (30 atoms, 48 k-points, 486-point k-mesh for the density of states): 2.7 min on 16 vCPUs (AMD EPYC)."]}}